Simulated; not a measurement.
{"formula": "LiBH4", "space_group": "Pnma", "property": "relaxed structure and ground state", "method": {"name": "B3LYP", "program": "dft", "in_general": "The crystal is relaxed with density functional theory in a plane-wave PAW code, using B3LYP, a hybrid functional that was fitted to molecules, with a fifth of exact exchange, with spin. DFT starts from a learned potential's guess (PET-MAD or PET-OMat) where that lies near the starting structure, and from the starting structure too where the guess goes far. A few collinear magnetic orders are tried wherever a moment survives, and the relaxation keeps the starting symmetry unless such an order lowers it. All this is at 0 K, for perfectly ordered crystals, without zero-point energy, spin–orbit coupling, a Hubbard U or long-range dispersion forces. Here r²SCAN relaxes each crystal first and searches its magnetic orders. B3LYP then relaxes it again on a coarser k-mesh, and its energy is corrected to the usual mesh by the change that r²SCAN shows between the two. In HSE06, where we tested it, that leaves an error of about 2 meV per atom in an insulator, and up to 20 in a metal. Where both functionals give a crystal no moments and a gap of over 0.15 eV, and r²SCAN shows that the coarser mesh displaces its structure, that is corrected in the same way."}, "values": {"volume_Å3_per_atom": 9.06, "density_g_per_cm3": 0.67, "formation_energy_eV_per_atom": -0.425, "band_gap_eV": 8.77, "least_direct_gap_eV": 8.77, "magnetic_order": "none"}, "structure": {"cell": {"a": 7.484, "b": 4.448, "c": 6.532}, "sites": [["Li", "4c", 0.1571, 0.25, 0.1124], ["B", "4c", 0.3215, 0.25, 0.4182], ["H", "4c", 0.4118, 0.25, 0.263], ["H", "4c", 0.4158, 0.25, 0.5689], ["H", "8d", 0.2257, 0.0297, 0.4169]], "relaxed_in": "B3LYP", "starting_structure": "a calculated one from the Materials Project", "before_relaxation": {"space_group": "Pnma", "cell": {"a": 6.951, "b": 4.338, "c": 6.62}, "sites": [["Li", "4c", 0.1598, 0.25, 0.1091], ["B", "4c", 0.3035, 0.25, 0.4283], ["H", "4c", 0.3998, 0.25, 0.2741], ["H", "4c", 0.4082, 0.25, 0.5756], ["H", "8d", 0.199, 0.0253, 0.4274]]}}, "notes_on_the_results": {"notes": ["Relaxed LiBH₄: space group Pnma, 24 atoms in the primitive cell, 9.06 Å³ per atom, 0.67 g/cm³", "Neighbours: Li has 9 H at 1.99 to 2.31 Å. B has 4 H (3 at 1.21 and 1 at 1.22 Å). H1 has 1 B at 1.22 Å and 2 Li at 2.01 and 2.15 Å. H2 has 1 B at 1.21 Å and 3 Li (1 at 2.16 and 2 at 2.31 Å). H3 has 1 B at 1.21 Å and 2 Li at 1.99 and 2.28 Å. The shortest Li–B distance is 2.35 Å and Li–Li 3.55 Å.", "Formation energy: −0.425 eV per atom, from bcc Li (space group Im-3m), α-rhombohedral B (space group R-3m) and H₂ molecules.", "Magnetism: no moments.", "r²SCAN had relaxed the crystal to 8.57 Å³ per atom.", "Band gap (B3LYP): 8.77 eV, direct, at Γ. On this structure r²SCAN's gap is 7.49 eV, and direct."]}, "run_times": {"this_calculation": ["r²SCAN single point, 3 runs (24 atoms): from 3 s (16 k-points) to 10 s (200 k-points) on 4 vCPUs, summing to 18 s.", "r²SCAN single point (24 atoms, 200 k-points): 7 s on 16 vCPUs (AMD EPYC).", "r²SCAN relaxation (24 atoms, 48 k-points, 6 steps): 6 s on 16 vCPUs (AMD EPYC).", "B3LYP relaxation (24 atoms, 16 k-points, 9 steps): 28 s on 16 vCPUs (AMD EPYC).", "r²SCAN single point with band energies (24 atoms, 54 k-points, bands at 72 k-points): 3 s on 16 vCPUs (AMD EPYC).", "r²SCAN single point with band energies (24 atoms, 54 k-points, bands at 4 k-points): 4 s on 4 vCPUs (AMD EPYC).", "B3LYP single point with band energies (24 atoms, 45 k-points, bands at 2 k-points): 10 s on 16 vCPUs (AMD EPYC).", "Together these used 16 vCPU-minutes."]}}